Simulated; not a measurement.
{"formula": "Y2IrGa3", "space_group": "P6_3/mmc", "property": "orbital make-up of the electronic states", "method": {"name": "r²SCAN, with Löwdin's projections of the states", "program": "our DFT code", "known_error": "In our tests on 61 crystals, our DFT code and VASP agreed within 0.05 eV on a centre and 1 point on a share nine times in ten, but another choice of orbitals often changes a share by 10 to 60% of itself, and typically moves a centre by 0.1 eV, or by 0.3 for an early metal's d and 0.7 for a metal's p."}, "notes": ["Our DFT code projects the states on free atoms' orbitals, made orthogonal by Löwdin's method, and our own script averages over energy, so counts and shares are approximate.", "A shell's centre is the mean energy of the middle 80% of its filled states, over all its element's atoms, and its marks are the means around their 10% and 90% points. Its count includes its share of the bonds, so a formally empty shell has one too.", "Energies are from the Fermi level, and states are counted down to −12 eV, or −17 for Y 4d, Ga 4s and Ga 4p. A shell may have gaps between its marks, so its centre is a mean and needn't be a level. Weight in a distant band can pull a mark far out, and the centre too.", "Densities of states are of both spins, and are converged to about 5%, except beside narrow peaks and in dips. Those at the Fermi level are averaged over about 0.1 eV, so beside a steep edge they take in its tail.", "The rest of the states lies in shells that aren't named, such as most elements' outer s, or in no orbital, as between the atoms. Most metals' empty p shells aren't projected on, so their neighbours' counts and shares take in part of that weight.", "The d shell of Y is wide enough to take in part of the neighbours' states, so its weight in the filled states and at the Fermi level can be too high.", "These states are calculated without spin–orbit coupling, which would split Ir 5d."], "caution": "The crystal's structure or ground state is in some doubt; see the notes after the results.", "structure": {"cell": {"a": 5.477, "c": 8.579}, "sites": [["Y", "4f", "1/3", "2/3", 0.0509], ["Ir", "2a", 0, 0, 0], ["Ga", "6h", 0.8347, 0.6694, 0.25]], "relaxed_in": "r²SCAN", "starting_structure": "a calculated one from the Alexandria database"}, "values": {"filled_shells": {"Y 4d": {"electrons_per_atom": 2.1, "centre_eV": -2.73, "lower_mark_eV": -6.9, "upper_mark_eV": -0.6}, "Ir 5d": {"electrons_per_atom": 7.9, "centre_eV": -3.23, "lower_mark_eV": -4.9, "upper_mark_eV": -1.8}, "Ga 4s": {"electrons_per_atom": 1.0, "centre_eV": -7.26, "lower_mark_eV": -10.0, "upper_mark_eV": -3.1}, "Ga 4p": {"electrons_per_atom": 2.3, "centre_eV": -3.63, "lower_mark_eV": -8.0, "upper_mark_eV": -1.1}}, "states_at_the_fermi_level_per_eV_per_atom": 0.24, "mean_states_per_eV_per_atom_in_ranges_from_the_fermi_level": {"−1.5 to 0 eV": 0.38, "−0.3 to 0 eV": 0.19, "0 to 0.3 eV": 0.5, "0 to 1.5 eV": 0.6}, "shares_at_the_fermi_level_percent": {"Y 4d": 50, "Ga 4p": 22, "Ir 5d": 16, "Ga 4s": 3, "the rest": 9}, "states_at_the_fermi_level_per_eV_per_atom_of_its_element": {"Y 4d": 0.36, "Ir 5d": 0.23, "Ga 4s": 0.015, "Ga 4p": 0.1}}, "ground_state": {"method": "r²SCAN", "program": "our DFT code", "energy_above_hull_meV_per_atom": 47, "magnetic_order": "ferromagnetic", "kind_of_order_is_decided_in_this_method": false}, "notes_on_the_results": {"notes": ["Within 1.5 eV of the Fermi level the density of states, per eV and atom and averaged over about 0.1 eV, is highest (1.00) at +0.35 eV. It stays above half of that from +0.18 to +1.03 eV. Within 1.5 eV of the Fermi level it is lowest (0.17) at −0.15 eV.", "The remaining notes are on the crystal's structure and ground state.", "Another structure of this formula, one from Alexandria in space group Cm, lies 11 meV per atom below the crystal.", "The magnetic order is undecided, since the lowest states are too close to rank with confidence. DFT often gives a metal weak moments that the real one lacks, so this one's may not be real."]}, "run_times": {"this_property": ["Our DFT code, r²SCAN single point with density of states (12 atoms, 256 k-points, 1,568-point k-mesh for the density of states, spin-polarised): 20 s on 16 vCPUs (AMD EPYC)."]}}